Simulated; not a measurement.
{"formula": "Ag2InGeSe4", "space_group": "Pmn2_1", "property": "Bader charges", "method": {"name": "r²SCAN+rVV10, with Bader's analysis of the density", "program": "our DFT code", "known_error": "In our tests on over 100 crystals, our DFT code's and VASP's mean charges of an element differed by 0.01 e in the median, and by about 0.3 e at most, in perchlorates, where our DFT code's match a calculation with all the electrons."}, "notes": ["A Bader charge is not an oxidation state: in a salt it's usually smaller, and in an alloy it also counts how the atoms share the space.", "Our own script averages the atoms' charges, and gives any maximum of the density on a bond between two like atoms of a non-metal or metalloid to those atoms.", "Electrons between the atoms, as in an electride, count as an atom's unless the density has a maximum there."], "structure": {"cell": {"a": 8.957, "b": 7.06, "c": 6.717}, "sites": [["Ag", "4b", 0.2518, 0.188, 0], ["In", "2a", 0, 0.6645, 0.0144], ["Ge", "2a", 0, 0.3199, 0.5145], ["Se", "2a", 0, 0.3161, 0.1496], ["Se", "2a", 0, 0.6491, 0.6187], ["Se", "4b", 0.2437, 0.1775, 0.6085]], "relaxed_in": "r²SCAN+rVV10", "starting_structure": "a calculated one from the Alexandria database"}, "values": {"mean_charges_e": {"Ag": 0.33, "In": 1.05, "Ge": 0.88, "Se": -0.65}, "mean_basin_volumes_Å3": {"Ag": 23.6, "In": 22.4, "Ge": 18.5, "Se": 31.1}}, "ground_state": {"method": "r²SCAN+rVV10", "program": "our DFT code", "energy_above_hull_meV_per_atom": 96, "magnetic_order": "none"}, "run_times": {"this_property": ["Our DFT code, r²SCAN+rVV10 single point with Bader charges (16 atoms, 200 k-points): 40 s on 16 vCPUs (AMD EPYC)."]}}